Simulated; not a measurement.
{"formula": "K3P6N11", "space_group": "P4_132", "property": "relaxed structure and formation energy", "method": {"name": "r²SCAN", "program": "dft", "known_error": "On compounds other than oxides and halides in our tests, it missed measured formation enthalpies by 0.06 eV per atom and volumes by 1.6% on average. Its competing phases and elements may have used any of our builds. Put on one zero, their energies agreed within 0.13 meV per atom in nine of ten, but about one magnetic run in fifty ended in another state."}, "notes": ["A learned potential took the relaxation's first steps, and DFT finished it. No distortion of lower symmetry was looked for, except any that an order of spins or orbitals brings, so the crystal may be unstable against one.", "The hull is built from a list of measured and predicted phases of these elements, in the same method. Most of those were relaxed by a learned potential and then loosely by DFT, which in a few left the potential's cell as it was.", "A label such as K1 counts that element's sites, in the structure's order.", "The formation energy is relative to bcc K, black P (measured enthalpies usually start from red P or else from white P, which lies higher) and N₂ molecules.", "Our list of phases has no other structure of this formula, so none was compared.", "The gap in r²SCAN is typically 20 to 30% too narrow, by our tests."], "values": {"formation_energy_eV_per_atom": -0.766, "energy_above_hull_meV_per_atom": 0, "cohesive_energy_eV_per_atom": 4.54, "band_gap_eV": 4.57, "gap_is_direct": true, "least_direct_gap_eV": 4.57, "density_g_per_cm3": 2.69, "volume_Å3_per_atom": 14.1, "magnetic_order": "none", "dimensions_of_bonding": 3, "is_polar": false, "nearest_neighbours_Å": {"P–N": 1.59, "K–N": 2.75}, "neighbours": {"K1": "8 N (2 at 3.09 and 6 at 3.28 Å) [6 more N at 3.89 Å]", "K2": "9 N (3 at 2.75, 3 at 2.98 and 3 at 3.44 Å) [1 more N at 3.68 Å]", "P": "4 N at 1.59 to 1.71 Å", "N1": "3 P at 1.71 Å and 1 K at 3.09 Å", "N2": "2 P at 1.63 Å (110° apart) and 4 K (2 at 3.28 and 2 at 3.44 Å)", "N3": "2 P at 1.59 and 1.61 Å (131° apart) and 2 K at 2.75 and 2.98 Å"}, "shortest_distances_of_other_pairs_Å": {"K–P": 3.42}, "lowest_mixture_of_other_formulas": [{"formula": "KP4N7", "space_group": "Pnma", "share_of_atoms": 0.6, "formation_energy_eV_per_atom": -0.646, "structure_is_from": "the Materials Project"}, {"formula": "KPN2", "space_group": "I-42d", "share_of_atoms": 0.4, "formation_energy_eV_per_atom": -0.708, "structure_is_by_analogy": true}], "energy_above_that_mixture_meV_per_atom": -95}, "structure": {"cell": {"a": 10.409}, "sites": [["K", "4a", 0.375, 0.375, 0.375], ["K", "8c", 0.7506, 0.7506, 0.7506], ["P", "24e", 0.0334, 0.8221, 0.5516], ["N", "8c", 0.2037, 0.2037, 0.2037], ["N", "12d", 0.125, 0.1976, 0.4476], ["N", "24e", 0.0139, 0.3556, 0.2791]], "relaxed_in": "r²SCAN", "before_relaxation": {"source": "a calculated one from the Materials Project", "space_group": "P4_132", "cell": {"a": 10.393}, "sites": [["K", "4a", 0.375, 0.375, 0.375], ["K", "8c", 0.7509, 0.7509, 0.7509], ["P", "24e", 0.0336, 0.8221, 0.5514], ["N", "8c", 0.2036, 0.2036, 0.2036], ["N", "12d", 0.125, 0.1973, 0.4473], ["N", "24e", 0.0137, 0.3551, 0.2786]]}}, "notes_on_the_results": {"notes": ["Through its 4 N, P shares corners with 5 P (P–N–P 110 to 131°). That count leaves out K.", "The relaxed crystal is itself among the listed phases, one from the Materials Project, and the Materials Project or the COD lists a sample in its space group.", "No moments survive from a start with parallel spins.", "The band gap is direct, at Γ."]}, "run_times": {"relaxation_and_ground_state": ["The learned potential PET-MAD, first guess at the structure, which DFT may not use (80 atoms): 14 s on 4 vCPUs (Intel Xeon).", "r²SCAN single point, 2 runs (80 atoms): 15 s (32 k-points) and 36 s (3×3×3 k-mesh, spin-polarised) on 16 vCPUs (AMD EPYC).", "r²SCAN relaxation (80 atoms, 3×3×3 k-mesh, 5 steps): 25 s on 16 vCPUs (AMD EPYC).", "r²SCAN single point with band energies, 2 runs (80 atoms, 3×3×3 k-mesh): 15 s (bands at 2 k-points) and 35 s (bands at 16 k-points) on 16 vCPUs (AMD EPYC).", "Together these used 35 vCPU-minutes."]}}